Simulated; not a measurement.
{"formula": "Cs3AlP2", "space_group": "P2_1/c", "property": "band gap", "method": {"name": "HSE06, without phonons or spin–orbit coupling, but for the values that name the coupling", "program": "dft", "known_error": "In our tests on 150 semiconductors to which it gave 1 to 4 eV, HSE06 missed the measured gap by 0.3 eV on average, and was up to about 1 eV too narrow in ionic ones."}, "notes": ["Coordinates of k are in the reciprocal axes of the conventional cell."], "caution": "The crystal's structure or ground state is in some doubt; see the notes after the results.", "values": {"band_gap_eV": 1.81, "gap_type": "indirect, but nearly direct", "valence_top_at": "zone-boundary point k = (0.5, 0, 0)", "conduction_bottom_at": "Γ", "least_direct_gap_eV": 1.83, "least_direct_gap_at": "Γ", "band_gap_with_spin_orbit_eV": 1.81}, "structure": {"cell": {"a": 11.157, "b": 8.613, "c": 18.896, "beta": 99.35}, "sites": [["Cs", "4e", 0.0827, 0.0531, 0.2463], ["Cs", "4e", 0.1522, 0.5184, 0.968], ["Cs", "4e", 0.2659, 0.0808, 0.922], ["Cs", "4e", 0.2901, 0.1224, 0.6623], ["Cs", "4e", 0.3593, 0.737, 0.2887], ["Cs", "4e", 0.3783, 0.5639, 0.6134], ["Al", "4e", 0.0445, 0.6131, 0.5539], ["Al", "4e", 0.4647, 0.0528, 0.4274], ["P", "4e", 0.0511, 0.1576, 0.0639], ["P", "4e", 0.1063, 0.7102, 0.1391], ["P", "4e", 0.404, 0.1373, 0.3139], ["P", "4e", 0.4929, 0.7048, 0.9687]], "relaxed_in": "r²SCAN+rVV10", "starting_structure": "a measured one from the Crystallography Open Database"}, "ground_state": {"method": "r²SCAN+rVV10", "program": "dft", "energy_above_hull_meV_per_atom": 1, "band_gap_eV": 1.4, "magnetic_order": "none"}, "notes_on_the_results": {"notes": ["At their nearest, the two edges' k-points lie 0.29 Å⁻¹ apart.", "Spin–orbit coupling doesn't change the gap in r²SCAN on this structure, and so is taken not to change HSE06's.", "The remaining notes are on the crystal's structure and ground state.", "Learned potentials relaxed some other structures of this formula and put them higher, and DFT didn't calculate them, so one may still be lower."]}, "run_times": {"this_property": ["HSE06 single point with band energies (48 atoms, 4 k-points, bands at 6 k-points): 63 s on 32 vCPUs (AMD EPYC).", "r²SCAN single point, 2 runs (48 atoms): 12 s (9 k-points) and 22 s (24 k-points) on 16 vCPUs (AMD EPYC).", "r²SCAN single point with band energies, 2 runs (48 atoms, 9 k-points): 30 s (bands at 21 k-points) and 46 s (bands at 32 k-points) on 16 vCPUs (AMD EPYC).", "r²SCAN+SOC single point with band energies (48 atoms, 9 k-points, with a search for the band edges over many further k-points): 78 s on 16 vCPUs (AMD EPYC).", "Together these used 84 vCPU-minutes.", "Of these, the runs added for a study of the band edges with spin–orbit coupling (methods run: r²SCAN, r²SCAN+SOC) used 50 vCPU-minutes.", "A calculation may also rest on runs that weren't added for it."]}}